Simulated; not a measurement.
{"formula": "CdZn2Te3", "space_group": "Cc", "property": "point defect", "of": {"defect": "Cd on Zn's site", "site": ["Zn", "4a", 0.0008, 0.2542, 0.5026]}, "method": {"name": "HSE06 supercell at one k-point, with the atoms held where r²SCAN+rVV10 left them after a search in PBEsol, and corrected for its size", "program": "VASP 6.6.1, with our DFT code for the band gap and the permittivities, and pydefect 0.10.1 for the correction"}, "notes": ["Charges from +2 to −2 were calculated, in a supercell of 48 atoms whose images lie 11.6 Å apart. There, at one mean-value k-point, away from Γ, VASP relaxed 14 defect structures with PBEsol, and then, with r²SCAN+rVV10, the best at each charge that the defect held. A relaxation stops, often at its first step in the second functional, once it is predicted to gain under 4 meV more in the first or 8 meV in the second, and that gain is counted. One that runs out of steps may have up to 50 meV left. The size correction (after Kumagai and Oba) uses a static permittivity of 10.4 to 10.5 by axis. Of two sites it is on the one that is lowest at a charge of 0, by 0.02 eV in PBEsol. Its other charges were started only there, and on another site its levels may differ.", "An electron that might trap itself beside it wasn't sought. Only the nearest neighbours are listed, so longer bonds may be left out.", "The remaining notes are on the crystal's structure and ground state.", "The gap in r²SCAN+rVV10 is typically 20 to 30% too narrow, by our tests.", "With spin–orbit coupling a gap in r²SCAN+rVV10 is usually too narrow, so it needn't be nearer the real one than the gap without."], "structure": {"cell": {"a": 7.614, "b": 13.23, "c": 7.596, "beta": 109.18}, "sites": [["Cd", "4a", 0, 0.086, 0], ["Zn", "4a", 0.0006, 0.4169, 0.0019], ["Zn", "4a", 0.0008, 0.2542, 0.5026], ["Te", "4a", 0.1092, 0.4183, 0.3699], ["Te", "4a", 0.133, 0.2598, 0.8716], ["Te", "4a", 0.1357, 0.0927, 0.3904]], "relaxed_in": "r²SCAN+rVV10", "starting_structure": "a calculated one from the Alexandria database"}, "values": {"host_band_gap_eV": 2.01, "stable_charges": [0], "transition_levels": []}, "ground_state": {"method": "r²SCAN+rVV10", "program": "our DFT code", "energy_above_hull_meV_per_atom": 5, "magnetic_order": "none"}, "notes_on_the_results": {"notes": ["VASP then ran HSE06 on one of the defect's structures and on the perfect cell, with the atoms held. Those are the states that were stable in r²SCAN or might become so, and the hybrid hasn't tested any other charge. The valence-band top is the perfect cell's highest level, moved by r²SCAN's step from its k-point to the true top, and the gap of 2.0 eV is HSE06's by our DFT code. These values leave out spin–orbit coupling, which narrows the ground state's gap by 0.27 eV.", "The defect is neutral at every Fermi level, with no level found in the gap. No positive state was found to be stable in the gap. No negative state was found to be stable in the gap.", "Counting from the valence-band top, the study from r²SCAN+rVV10's energies, in the same gap, has no level in the gap.", "At a charge of 0, it has 4 Te at 2.79 Å, where Zn had 4 Te at 2.64 Å."], "on_the_method": {"known_error": "This sort of defect wasn't checked systematically, but donors' levels deeper than 0.1 eV were 0.3 eV from measured ones on average, and anion vacancies' 0.5 eV."}}, "run_times": {"this_property": ["Our DFT code, r²SCAN single point, 2 runs (12 atoms): 14 s (3×3×3 k-mesh) and 1.9 min (5×5×5 k-mesh) on 4 vCPUs.", "Our DFT code, r²SCAN single point with band energies (12 atoms, 3×3×3 k-mesh, bands at 72 k-points): 14 s on 16 vCPUs (AMD EPYC).", "Our DFT code, r²SCAN single point with band energies (12 atoms, 3×3×3 k-mesh, bands at 5 k-points): 17 s on 4 vCPUs (Intel Xeon Platinum 8488C).", "Our DFT code, HSE06 single point (12 atoms, 3×3×3 k-mesh): 80 s on 16 vCPUs (Intel Xeon).", "Our DFT code, r²SCAN single point with band energies (12 atoms, 4×4×4 k-mesh, bands at 4 k-points): 27 s on 4 vCPUs (Intel Xeon Platinum 8488C).", "Our DFT code, r²SCAN DFPT Γ-point phonons, permittivity and Born charges with their ground state (12 atoms, 36 k-points, 135-point k-mesh for the density and further k-points of its own for the field's response): 2.5 min on 16 vCPUs (AMD EPYC).", "pydefect, finite-size charge corrections, 11 runs: 2 to 3 s each on 4 vCPUs (AMD EPYC), summing to 23 s.", "Its runs, timed or not, include those on the perfect crystal, and the semilocal search for the defect's structures."]}}